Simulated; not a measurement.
{"formula": "Ca5Si2As6", "space_group": "Pbam", "property": "effective masses", "method": {"name": "r²SCAN without spin–orbit coupling or phonons, as the bare bands' conductivity masses, averaged over each edge's carriers at 300 K", "program": "The DFT code and BoltzTraP2 26.3.1"}, "notes": ["A carrier's mass is the harmonic mean over directions.", "The distance to the next band is the least at one k-point, among the states within 0.1 eV of the edge.", "Spin–orbit coupling splits a degenerate valence top, and can make the holes' density-of-states mass lighter.", "Coordinates of k are in the reciprocal axes of the conventional cell."], "caution": "Some of these results are doubtful; see the notes after them.", "values": {"electron_mass_mₑ": 0.18, "electron_masses_by_direction_mₑ": {"along c": 0.11, "along b": 0.16, "along a": 0.6}, "electron_density_of_states_mass_mₑ": 0.19, "effective_density_of_conduction_states_at_300_K_per_cm3": 2.1e+18, "conduction_bottom_at": "Γ", "distance_to_the_next_conduction_band_eV": 0.38, "hole_mass_mₑ": 0.48, "hole_masses_by_direction_mₑ": {"along c": 0.18, "along b": 2.1, "along a": 7.5}, "hole_density_of_states_mass_mₑ": 2.0, "effective_density_of_valence_states_at_300_K_per_cm3": 7.1e+19, "valence_top_at": "zone-boundary point k = (0.5, 0.5, 0)", "distance_to_the_next_valence_band_eV": 0.0}, "structure": {"cell": {"a": 11.229, "b": 13.882, "c": 3.967}, "sites": [["Ca", "2a", 0, 0, 0], ["Ca", "4g", 0.0721, 0.2455, 0], ["Ca", "4g", 0.1589, 0.5068, 0], ["Si", "4h", 0.1778, 0.7148, 0.5], ["As", "4g", 0.1825, 0.8233, 0], ["As", "4h", 0.0102, 0.6167, 0.5], ["As", "4h", 0.162, 0.0985, 0.5]], "relaxed_in": "r²SCAN", "starting_structure": "a calculated one from the Alexandria database"}, "ground_state": {"method": "r²SCAN", "program": "dft", "energy_above_hull_meV_per_atom": 46, "magnetic_order": "none"}, "notes_on_the_results": {"notes": ["Two bands meet at the valence top, to within 5 meV.", "The gap of these bands, 0.15 eV, is well under HSE06's with spin–orbit coupling, 0.40, so a light band's mass is probably too light.", "The remaining notes are on the crystal's structure and ground state.", "Another structure of this formula, one built by analogy with a form of Ca₅Sn₂As₆, in space group Pbam too but with its atoms arranged differently, lies 20 meV per atom below the crystal.", "In r²SCAN, a gap as narrow as this crystal's is often half the real one, or less."], "on_the_method": {"known_error": "These bands' gap is far from HSE06's, which our tests don't cover, and a light band's mass can then be off by a factor of two or more."}}, "run_times": {"this_property": ["r²SCAN single point with band energies, 6 runs (26 atoms, 48 k-points): from 19 s (bands at 28 k-points) to 85 s (bands at 199 k-points) on 16 vCPUs (AMD EPYC), summing to 5.2 min.", "BoltzTraP2, band interpolation and Boltzmann transport (26 atoms, 8 bands, 532 irreducible k-points): 18 s on 4 vCPUs (AMD EPYC).", "Together these used 84 vCPU-minutes."]}}